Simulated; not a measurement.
{"formula": "K2TeCl6", "space_group": "P2_1/c", "property": "lattice thermal conductivity", "of": {"temperature_K": 300}, "method": {"name": "the phonons' Boltzmann equation with three-phonon, four-phonon and isotope scattering, and wave-like tunnelling between branches, on forces from r²SCAN+rVV10", "program": "The DFT code, phono3py 4.13 and FourPhonon 1.3, with our own scripts for the force constants", "known_error": "In our tests near 300 K, some in PBEsol, crystals that were too anharmonic for this method or had imaginary modes came out at 0.3 to 4 times the measured value."}, "notes": ["The crystal is taken as perfectly ordered, and any mixing of its elements on one kind of site, as in a solid solution, would usually lower the conductivity, and greatly if their masses differ widely.", "An element's sites are numbered in the order in which the structure lists them.", "Wavevectors q are in the reciprocal axes of the conventional cell.", "The values leave out spin–orbit coupling.", "The remaining notes are on the crystal's structure and ground state.", "The gap of a halide in r²SCAN+rVV10 is typically 25 to 35% too narrow, by our tests.", "With spin–orbit coupling a gap in r²SCAN+rVV10 is usually too narrow, so it needn't be nearer the real one than the gap without."], "caution": "Some of these results are doubtful; see the notes after them.", "values": {"conductivity_W_per_m_K": null}, "structure": {"cell": {"a": 6.997, "b": 7.328, "c": 12.099, "beta": 124.46}, "sites": [["K", "4e", 0.2713, 0.0683, 0.7505], ["Te", "2a", 0, 0, 0], ["Cl", "4e", 0.1769, 0.0079, 0.2507], ["Cl", "4e", 0.229, 0.7095, 0.0335], ["Cl", "4e", 0.3353, 0.1957, 0.0387]], "relaxed_in": "r²SCAN+rVV10", "starting_structure": "a calculated one from the Materials Cloud three-dimensional crystals database, as copied in the data set Massive Atomic Diversity"}, "ground_state": {"method": "r²SCAN+rVV10", "program": "dft", "energy_above_hull_meV_per_atom": 0, "magnetic_order": "none"}, "notes_on_the_results": {"notes": ["The conductivity isn't settled, since at 300 K the calculated widths of its phonons are on average 10.6% of their frequencies, and we trust this perturbation theory only up to 8%. The fitted force constants give no imaginary phonon.", "The solution itself came to 0.48 W/(m K), as a mean over directions. That and the figures below may be far off, and count as no values. In our tests, crystals that were too anharmonic mostly came out at 0.4 to 0.9 times their measured conductivities, but CuI at 4 times. The force constants were fitted to the forces in 78 randomly displaced supercells, with Born charges found by perturbation theory with r²SCAN.", "By direction, the solution came to 0.46 W/(m K) along a, 0.44 along b and 0.47 along c, and its principal values are 0.44, 0.45 and 0.55. The lowest lies along b.", "The heat capacity is 1.40 MJ/(m³ K). In displacements as large as classical thermal motion's, the cubic forces are 24% of the harmonic ones. The strongest bonds set that figure, which says little of a loosely held atom. Over all the modes, most of which carry little heat, the phonons' widths are on average 10.6% of their frequencies. Four-phonon collisions make 18% of the scattering of those that carry the heat.", "Half of the heat is carried by phonons below 24 cm⁻¹, and nine tenths below 253, in a spectrum that reaches 297 and whose widest gap runs from 160 to 220. Half is carried by free paths of over 5.1 nm, in modes that hold 1.0% of the heat capacity. Half is carried by phonons that are faster than 1.5 km/s, and half by those that live longer than 3.2 ps. These medians follow whichever modes still carry the heat, so more scattering can raise them.", "By frequency, in steps of 50 cm⁻¹ from zero, the shares of the heat are 72, 7, 3, 0, 7 and 11%. By branch, counted from the lowest at each wavevector, the first 6 carry 22, 22, 21, 3, 3 and 1%, and the other 48 together 28%.", "These are the 8 modes with the largest shares of the heat on this mesh of 405 wavevectors, each with its number of equivalent wavevectors, its frequency, speed and lifetime, and their joint share: branch 3 at q = (0, 1/9, 0), ×2, 12 cm⁻¹, 2.2 km/s, 22 ps, 2.4%; branch 3 at q = (0, 0, 1/5), ×2, 19 cm⁻¹, 2.9 km/s, 9.1 ps, 2.1%; branch 3 at q = (1/9, 1/9, −1/5), ×4, 23 cm⁻¹, 2.8 km/s, 6.0 ps, 2.0%; branch 3 at q = (1/9, 0, −1/5), ×2, 18 cm⁻¹, 3.0 km/s, 7.9 ps, 1.9%; branch 3 at q = (0, 1/9, 1/5), ×4, 25 cm⁻¹, 2.8 km/s, 5.2 ps, 1.8%; branch 2 at q = (1/9, 1/9, −1/5), ×4, 13 cm⁻¹, 1.9 km/s, 12 ps, 1.8%; branch 3 at q = (1/9, 0, 0), ×2, 20 cm⁻¹, 2.9 km/s, 7.4 ps, 1.8%; branch 3 at q = (1/9, 1/9, 0), ×4, 24 cm⁻¹, 2.7 km/s, 5.2 ps, 1.8%. The modes nearest Γ also stand for the longer waves that the mesh misses, so their shares, and those of the lowest frequencies, depend on the mesh. The four-phonon rates are sampled at random, so the lifetime and share of a mode that is scattered mostly that way can be far off.", "It would be 14% higher without four-phonon scattering, 1% higher with one isotope of each element, and the same by relaxation times, which treat every collision as resisting the flow. Tunnelling between modes gives 42% of it, or 0.20 W/(m K), which is left out of the shares of the heat above. Our own correction for the longest sound waves, which phono3py's mesh samples poorly, gives 8% of the conductivity. In grains of 100 nm, whose walls scatter every phonon, it is 0.45 W/(m K), or 94% as much. That includes 0.20 W/(m K) of tunnelling, which was calculated again with the walls' scattering added to the modes' widths. Of the heat in those grains, tunnelling aside, half is carried below 26 cm⁻¹ and nine tenths below 263, and the lowest three branches carry 61%. With tunnelling, the conductivity within such a grain is 0.44 W/(m K) along a, 0.41 along b and 0.45 along c. Tunnelling isn't calculated again for the mean values without four-phonon scattering and with one isotope of each element, but is held at 0.20 W/(m K).", "By the fitted force constants, the lowest optical mode at Γ is 37 cm⁻¹, moving the atoms mostly along a, with 44% of its kinetic energy on Cl (17% on Cl3 and 15% on Cl2), 35% on Te and 21% on K; and the lowest mode of the waves that double the cell, at q = (1/2, 0, 0), is 21 cm⁻¹, moving the atoms mostly along c, with 47% of its kinetic energy on Cl (22% on Cl1 and 13% on Cl2), 31% on Te and 21% on K. Under 40 cm⁻¹ the fit can be off by tens of cm⁻¹, and can hide a weak instability. A mode can be low because its atoms are heavy, so these shares needn't show which atom is held most loosely.", "At 300 K its phonons are strongly damped. Heat then also shifts their frequencies, which is left out, and can change the value by a third or more.", "A separate calculation of its harmonic spectrum, by frozen waves, found no imaginary mode at its own wavevectors."]}, "run_times": {"this_property": ["Drawing of randomly displaced supercells: 2 s on 4 vCPUs (AMD EPYC).", "r²SCAN+rVV10 single point, 82 runs: from 7 s (54 atoms, 2 k-points) to 26 s (90 atoms, 6 k-points) on 16 vCPUs (AMD EPYC), summing to 16 min.", "r²SCAN DFPT permittivity and Born charges with their ground state (18 atoms, 24 k-points, further k-points of its own for the field's response): 19 s on 16 vCPUs (AMD EPYC).", "phono3py and FourPhonon, phonon Boltzmann transport with three-phonon scattering and randomly sampled four-phonon processes, after a fit of force constants to given forces (18 atoms, 405 three-phonon q-points): 6.0 min on 16 vCPUs (AMD EPYC).", "Together these used 6.0 vCPU-hours."]}}